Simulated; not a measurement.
{"formula": "MgGa7", "space_group": "Fm-3m", "property": "optical response and colour of a metal", "method": {"name": "r²SCAN", "program": "dft", "known_error": "In our tests on 21 metals, its reflectance near 633 nm missed the measured one by 4 percentage points in the median, but by 19 to 28 in copper, TiN and AuAl₂, and in an earlier test by 38 in VN."}, "notes": ["The spectrum is that of independent particles, without local fields or spin–orbit coupling. The free electrons' damping isn't calculated, but taken as 0.1 eV. The transitions between bands are smeared by 0.1 eV, and their lifetimes, which would smooth peaks and dips, are left out.", "A reflectance is a flat surface's at normal incidence, and the colour is that of its mirror reflection in daylight. They and ε are means over polarisations. The film is free-standing and has that mean ε, and the sunlight is AM1.5G. The sphere is far smaller than the wavelength, and a value for a range is a mean over photon energy.", "The lowest plasmon is taken as the first energy at which ε₁ rises through zero with an ε₂ under 2, or under 5 if that zero is sharp. The strongest peak of energy loss can lie far higher. Over 8 eV ε₁ often grazes zero, so the plasmon can be many eV wide, and another zero could have counted. Its energy hasn't been tested against measurement."], "structure": {"cell": {"a": 8.303}, "sites": [["Mg", "4a", 0, 0, 0], ["Ga", "4b", 0.5, 0.5, 0.5], ["Ga", "24d", 0, 0.25, 0.25]], "relaxed_in": "r²SCAN", "starting_structure": "a calculated one from the Alexandria database"}, "values": {"unscreened_plasma_energy_of_free_electrons_eV": 9.83, "lowest_plasmon_eV": 13.69, "interband_onset_eV": null, "reflectance_percent": {"450 nm": 92, "550 nm": 90, "633 nm": 92, "650 nm": 92}, "permittivity_at_633_nm": {"ε1": -53, "ε2": 17}, "interband_ε2": {"0.5 eV": 242, "0.75 eV": 149, "1 eV": 130, "1.25 eV": 65, "1.5 eV": 34, "2 eV": 15, "3 eV": 5.2, "5 eV": 1.3}, "plasmonic_quality_−ε1/ε2_at_633_nm": 3.1, "colour_CIELAB": {"L*": 96, "a*": 1, "b*": -1, "C*": 1}, "sunlight_absorbed_by_an_opaque_piece_percent": 8, "daylight_through_a_10_nm_film_percent": 9, "absorption_of_a_small_sphere_in_water_um2_per_um3": {"400 to 700 nm": 2.4, "700 to 1350 nm": 0.56}, "mean_interband_ε2_from_800_to_2500_nm": 116}, "ground_state": {"method": "r²SCAN", "program": "dft", "energy_above_hull_meV_per_atom": 111, "magnetic_order": "none"}, "notes_on_the_results": {"notes": ["With the transitions between bands, the lowest plasmon lies at 13.69 eV, where the mean ε₁ rises through zero and ε₂, with the free electrons' part, is 0.04.", "The mean ε₂ of the transitions between bands is already over 1 at 0.3 eV, the lowest energy that is looked at, so no onset is given. A clear window, in which it stays under 1 just above the plasmon, is looked for only where the plasmon lies under 5 eV.", "The absorption of a small sphere of it in water has no strong, clear peak between 0.5 and 5 eV, but rises to 29 μm² per μm³ by 5 eV. The sphere's plasmon needs ε₁ near −3.5 and a small ε₂."]}, "run_times": {"this_property": ["r²SCAN single point with independent-particle optics (8 atoms, 432 k-points, 96 bands, k·p interpolation between the k-points): 49 s on 4 vCPUs (AMD EPYC)."]}}